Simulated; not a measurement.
{"formula": "SnV(PO4)2", "space_group": "P2_1/m", "property": "relaxed structure and formation energy", "method": {"name": "r²SCAN+U (U = 1 eV on V)", "program": "dft", "known_error": "On oxides and halides with a U in our tests, it missed measured formation enthalpies by 0.03 eV per atom and volumes by 1% on average. Its competing phases and elements may have used any of our builds. Put on one zero, their energies agreed within 0.13 meV per atom in nine of ten, but about one magnetic run in fifty ended in another state."}, "notes": ["A learned potential took the relaxation's first steps, and DFT finished it. No distortion of lower symmetry was looked for, except any that an order of spins or orbitals brings, so the crystal may be unstable against one.", "The values with spin–orbit coupling rest on a further run, with no atom moved and the spins started along c. All the others leave it out.", "The hull is built from a list of measured and predicted phases of these elements, in the same method. Most of those were relaxed by a learned potential and then loosely by DFT, which in a few left the potential's cell as it was.", "The energies of the metals with a U, and of O₂, F₂ and Cl₂, each have a shift that is fitted to measured formation enthalpies.", "A label such as P1 counts that element's sites, in the structure's order.", "Its gap is called direct or indirect in the zone of the magnetic cell, which is twice as large as the crystal's primitive cell and folds its bands.", "In our tests on oxides, the gap in r²SCAN with a U missed measured ones by 0.5 eV on average, and was about as often too wide as too narrow.", "r²SCAN+U can choose the wrong magnetic order, or give one to a crystal that really has none."], "structure": {"cell": {"a": 4.922, "b": 5.879, "c": 9.961, "beta": 90.46}, "sites": [["Sn", "2e", 0.0621, 0.25, 0.2242], ["V", "2e", 0.4357, 0.25, 0.7293], ["P", "2e", 0.6351, 0.25, 0.4101], ["P", "2e", 0.8881, 0.25, 0.9132], ["O", "2e", 0.1889, 0.25, 0.8968], ["O", "2e", 0.3311, 0.25, 0.3752], ["O", "2e", 0.6751, 0.25, 0.5582], ["O", "2e", 0.8101, 0.25, 0.0623], ["O", "4f", 0.256, 0.5437, 0.1592], ["O", "4f", 0.2159, 0.5483, 0.6643]], "relaxed_in": "r²SCAN+U (U = 1 eV on V)", "before_relaxation": {"source": "a calculated one from the Materials Project", "space_group": "P2_1/m", "cell": {"a": 5.017, "b": 6.022, "c": 10.187, "beta": 90.42}, "sites": [["Sn", "2e", 0.0467, 0.25, 0.2223], ["V", "2e", 0.4505, 0.25, 0.7283], ["P", "2e", 0.6167, 0.25, 0.4042], ["P", "2e", 0.9067, 0.25, 0.9087], ["O", "2e", 0.2045, 0.25, 0.895], ["O", "2e", 0.3142, 0.25, 0.3726], ["O", "2e", 0.6618, 0.25, 0.5498], ["O", "2e", 0.8193, 0.25, 0.0544], ["O", "4f", 0.2364, 0.5477, 0.1638], ["O", "4f", 0.2368, 0.5514, 0.6699]]}}, "values": {"formation_energy_eV_per_atom": -2.316, "energy_above_hull_meV_per_atom": 87, "band_gap_eV": 0.57, "gap_is_direct": true, "least_direct_gap_eV": 0.57, "density_g_per_cm3": 4.14, "volume_Å3_per_atom": 12.01, "magnetic_order": "antiferromagnetic", "kind_of_order_is_decided_in_this_method": true, "net_moment_μB_per_formula_unit": 0.0, "formation_energy_with_spin_orbit_eV_per_atom": -2.314, "band_gap_with_spin_orbit_eV": 0.58, "dimensions_of_bonding": 3, "is_polar": false, "nearest_neighbours_Å": {"P–O": 1.49, "Sn–O": 2.0, "V–O": 2.07}, "neighbours": {"Sn": "6 O at 2.00 to 2.13 Å [SnO₆ octahedron, angles 68 to 112°]", "V": "6 O at 2.07 to 2.23 Å [VO₆ octahedron, angles 66 to 109°]", "P1 and P2": "4 O at 1.49 to 1.58 Å", "O1 and O3": "1 P at 1.49 Å and 1 V at 2.07 to 2.08 Å (P–O–V 133 to 138°)", "O2 and O4": "1 P at 1.53 to 1.54 Å and 1 Sn at 2.00 to 2.03 Å (P–O–Sn 128 to 144°)", "O5 and O6": "1 P at 1.58 Å, 1 Sn at 2.08 to 2.13 Å and 1 V at 2.16 to 2.23 Å"}, "shortest_distances_of_other_pairs_Å": {"Sn–V": 3.86}, "lowest_mixture_of_other_formulas": [{"formula": "SnPO4", "space_group": "P2_1/c", "share_of_atoms": 0.5, "formation_energy_eV_per_atom": -2.233, "structure_is_by_analogy": true}, {"formula": "VPO4", "space_group": "Cmcm", "share_of_atoms": 0.5, "formation_energy_eV_per_atom": -2.574, "structure_is_from": "the Materials Project"}], "energy_above_that_mixture_meV_per_atom": 87}, "notes_on_the_results": {"notes": ["Through its 6 O, Sn shares an edge with 1 P, and corners with 4 V and 4 P. Through its 6 O, V shares an edge with 1 P, and corners with 4 Sn and 4 P. Through its 4 O, P1 shares an edge with 1 Sn, and corners with 1 Sn and 3 V. Through its 4 O, P2 shares an edge with 1 V, and corners with 3 Sn and 1 V.", "The formation energy is relative to grey Sn, V's fitted energy, black P (measured enthalpies usually start from red P or else from white P, which lies higher) and O₂'s fitted energy.", "No other structure of this formula was found to lie lower.", "Occupations of the d shells' natural orbitals, out of 1 for each spin, with U = 1 eV on V: V, majority 0.99 × 2, 0.97, 0.14, 0.11 and minority 0.12, 0.09, 0.03 × 3."]}, "run_times": {"relaxation_and_ground_state": ["The learned potential PET-OMat, first guess at the structure, which DFT may not use (24 atoms): 11 s on 4 vCPUs (AMD EPYC).", "r²SCAN+U single point, 3 runs (24 atoms): from 24 s (36 k-points, spin-polarised) to 25 s (72 k-points, light settings) on 4 vCPUs (AMD EPYC), summing to 74 s.", "r²SCAN+U single point, 15 runs (spin-polarised): from 10 s (24 atoms, 72 k-points, light settings) to 61 s (48 atoms, 64 k-points) on 16 vCPUs (AMD EPYC), summing to 5.0 min.", "r²SCAN+U search for the lowest filling of the orbitals (24 atoms, 8 k-points, spin-polarised, light settings): 36 s on 4 vCPUs (AMD EPYC).", "r²SCAN+U relaxation (24 atoms, 72 k-points, spin-polarised, 8 steps): 27 s on 16 vCPUs (AMD EPYC).", "r²SCAN+U single point with band energies, 3 runs (48 atoms, spin-polarised): from 37 s (24 k-points, bands at 12 k-points) to 2.8 min (64 k-points, bands at 128 k-points) on 16 vCPUs (AMD EPYC), summing to 4.7 min.", "r²SCAN+U+SOC single point with band energies (48 atoms, 24 k-points, bands at 12 k-points): 1.7 min on 16 vCPUs (AMD EPYC).", "Together these used 3.3 vCPU-hours."]}}